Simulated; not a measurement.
{"material": "Er₃Si₅ on CdTe(110)", "family": "semiconductors under one contact", "design": {"semiconductor": "CdTe", "face": "(110)", "contact": "Er3Si5"}, "name": "Er₃Si₅ on CdTe(110)", "semiconductor": "CdTe", "semiconductor_face": "(110)", "contact": "Er3Si5", "contact_structure": "AlB₂ type with ordered vacancies", "contact_space_group": "P-62m", "spin": "none, so any magnetic order is left out", "terminating_element": null, "segregated_element": null, "method": "Periodic cells of alternating semiconductor and contact, each with two interfaces and its own orientation of the contact, which takes the strain. The learned potential PET-MAD chose each cell's endings and arrangement. Our DFT code then relaxed all but the semiconductor's middle in r²SCAN (PAW, 480 eV). A barrier joins r²SCAN's Fermi level to the bulk's HSE06 band edges through the electrostatic potential in that middle, with spin–orbit coupling in the valence edge. It and the interface energy are means of the cell's two interfaces. The interface energy is against the bulk semiconductor and the strained contact, whose strain energy is the learned potential's, at the chemical potentials given, which are in the middle of any range that is left free, and against the pure element for any added atoms. That with no reservoir has each cell at the potentials that favour it least, of those that the two crystals allow. A relaxation has settled once its forces are under 0.12 eV/Å and the next step promises under 0.03 eV, or once they are under 0.35 eV/Å and two steps have gained under 0.03 eV.", "check_against_measurements": {"summary": "The calculated electron barriers were compared with 84 published values, for cleanly laid metals and a few silicides on 16 semiconductors, and their difference between two semiconductors under one contact was 0.42 eV off (root mean square), or 0.38 eV without two partly finished cases. Diamond, SiC, GaN and ZnO were then set aside, as their barriers had been 0.6 to 1.2 eV off in separate checks of changing the contact, and on the other eleven it was 0.30 eV off, against 0.58 eV for predicting none, with barriers that were 0.16 eV too low on average, and nearly 0.4 eV on ZnS, ZnTe and CdTe. The difference between two contacts on one III–V crystal was worse than predicting none, and so was that between two nitrides or other such compounds on Si or Ge. On Ge, counting a later comparison, six of the seven contacts that were calculated under 0.35 eV measure 0.49 to 0.60. The ordered alloys, InAs, GaSb, AlSb, AlP, BP, BAs, BeTe, CdSe, the polar faces of CdS, compound contacts on any of these but Si and Ge, hole barriers, interface energies and the effect of changing the face are unchecked.", "properties": {"electron barrier": {"bar": "missed, with an error in a change of 0.42 eV, against a bar of 0.40 and 1.50 for predicting no change, once two partly finished cases are counted", "least_change_taken_as_resolved": "0.45 eV"}}, "failed": {"a barrier's change between two contacts on one III–V crystal": "an error in a change of 0.22 eV, against a bar of 0.40 and 0.17 for predicting no change", "a barrier's change between two nitrides or other such compounds on Si or Ge": "an error in a change of 0.36 eV, against a bar of 0.40 and 0.26 for predicting no change"}}, "known_limit": "Where our DFT code holds a lanthanide's 4f shell in the core, it uses pslibrary's PAW files with an added f projector. That projector was set by agreement with VASP, so a repeat in VASP isn't wholly independent.", "notes": ["the 4f electrons of Er are held in the core, as for a trivalent atom", "every interface is clean and at 0 K; the search lets the outer 3 to 4 Å of each crystal mix, which for a reactive metal can take up most or all of the contact, as that may be only 11 Å thick", "the search is short and can miss the lowest arrangement, and the barriers have no image lowering or band bending", "the k-mesh is shifted to leave out the zone's centre, so states at a band's very edge aren't sampled; a negative barrier means that the Fermi level lies in the band, and its size is rough", "VASP supplied the band edges' small steps from the k-mesh to the true extrema, and the spin–orbit shift", "the learned potential was given Y in place of Er"], "caution": "Some of these results are doubtful; see the notes after them.", "electron_barrier_eV": 0.04, "hole_barrier_eV": 1.21, "hse06_band_gap_eV": 1.24, "interface_energy_J_per_m2": 0.11, "interface_energy_with_no_reservoir_J_per_m2": 0.78, "values_are": "means over the cells", "cells_without_a_result": 0, "barrier_standard_error_eV": 0.12, "barrier_standard_error_is": "from these cells' scatter", "chemical_potentials_against_the_elements_eV": {"Cd": -0.57, "Te": -0.57, "Er": -0.93, "Si": -0.56}, "cells": [{"contact_face": "(11-20)", "contact_strains_percent": [0.5, -2.4], "area_angstrom2": 91.3, "formula": "Cd30Er31Si40Te34", "electron_barrier_eV": 0.14, "hole_barrier_eV": 1.1, "interface_energy_J_per_m2": -0.17, "rough_electron_barriers_at_the_semiconductors_upper_and_lower_faces_from_the_field_in_its_middle_eV": [0.01, 0.27], "k_mesh": [4, 2, 1], "largest_force_eV_per_angstrom": 0.101, "relaxation_settled": true, "thickest_mixed_layer_angstrom": 2.5, "contact_atoms": 71, "contact_atoms_over_3.6_angstrom_from_the_semiconductors": 53, "structure_from_the_learned_potential": {"lattice_angstrom": [[4.639, 6.561, 0.0], [-9.278, 6.561, 0.0], [-2.968, 5.612, 40.915]], "species": ["Si", "Si", "Si", "Si", "Si", "Si", "Si", "Si", "Si", "Si", "Er", "Er", "Er", "Er", "Er", "Er", "Te", "Te", "Te", "Te", "Cd", "Te", "Cd", "Er", "Cd", "Cd", "Te", "Te", "Te", "Te", "Cd", "Cd", "Cd", "Te", "Te", "Te", "Cd", "Cd", "Cd", "Te", "Te", "Te", "Cd", "Cd", "Cd", "Te", "Te", "Te", "Cd", "Cd", "Cd", "Te", "Te", "Te", "Cd", "Cd", "Cd", "Te", "Te", "Te", "Cd", "Cd", "Cd", "Te", "Te", "Te", "Cd", "Cd", "Cd", "Cd", "Cd", "Te", "Cd", "Te", "Te", "Te", "Cd", "Cd", "Te", "Te", "Te", "Er", "Er", "Er", "Er", "Er", "Er", "Si", "Si", "Si", "Si", "Si", "Si", "Si", "Si", "Si", "Si", "Er", "Er", "Er", "Er", "Er", "Er", "Si", "Si", "Si", "Si", "Si", "Si", "Si", "Si", "Si", "Si", "Er", "Er", "Er", "Er", "Er", "Er", "Si", "Si", "Si", "Si", "Si", "Si", "Si", "Si", "Si", "Si", "Er", "Er", "Er", "Er", "Er", "Er"], "cartesian_positions_angstrom": [[1.577, 8.11, -15.834], [-0.738, 4.868, -15.794], [-4.4, 12.34, -15.466], [-6.7, 9.076, -15.461], [-3.988, 7.152, -15.309], [-1.692, 10.422, -15.313], [0.853, 3.75, -14.429], [3.144, 7.003, -14.425], [0.054, 9.169, -14.263], [-2.24, 5.938, -14.205], [-1.832, 3.162, -13.523], [0.508, 6.438, -13.425], [-8.098, 7.567, -13.376], [-5.763, 10.883, -13.331], [-4.897, 5.268, -13.15], [-2.568, 8.647, -13.099], [-5.399, 8.079, -12.017], [-3.145, 11.505, -11.707], [-0.268, 2.369, -11.123], [1.869, 5.266, -10.915], [-3.706, 3.234, -10.803], [-2.122, 8.126, -9.756], [-4.009, 5.922, -9.892], [4.231, 6.428, -9.589], [-6.914, 8.941, -9.693], [-0.138, 6.387, -8.871], [1.947, 8.222, -8.611], [-4.84, 5.166, -7.146], [-4.604, 11.446, -7.024], [-0.01, 4.684, -6.748], [-2.282, 9.708, -7.148], [-6.886, 9.576, -7.079], [-2.589, 3.604, -6.613], [-2.32, 8.201, -4.639], [-6.959, 8.201, -4.639], [-2.32, 1.64, -4.639], [-4.639, 6.561, -4.639], [-9.278, 6.561, -4.639], [0.0, 6.561, -4.639], [-4.639, 4.92, -2.32], [-4.639, 11.481, -2.32], [0.0, 4.92, -2.32], [-2.32, 9.841, -2.32], [-6.959, 9.841, -2.32], [-2.32, 3.28, -2.32], [-2.32, 8.201, 0.0], [-6.959, 8.201, 0.0], [-2.32, 1.64, 0.0], [-4.639, 6.561, 0.0], [-9.278, 6.561, 0.0], [0.0, 6.561, 0.0], [-4.639, 4.92, 2.32], [-4.639, 11.481, 2.32], [0.0, 4.92, 2.32], [-2.32, 9.841, 2.32], [-6.959, 9.841, 2.32], [-2.32, 3.28, 2.32], [-2.32, 8.201, 4.639], [-6.959, 8.201, 4.639], [-2.32, 1.64, 4.639], [-4.639, 6.561, 4.639], [-9.278, 6.561, 4.639], [0.0, 6.561, 4.639], [-4.64, 5.043, 7.099], [-4.629, 11.338, 6.853], [0.012, 4.929, 6.956], [-2.207, 9.831, 6.942], [-7.013, 9.794, 6.985], [-2.358, 3.392, 6.855], [0.021, 0.266, 8.673], [-0.003, 6.652, 9.195], [-2.307, 1.691, 9.119], [-4.513, 6.668, 9.489], [-2.266, 8.33, 9.305], [-6.934, 8.2, 9.381], [-0.31, 5.252, 11.611], [-2.052, 2.799, 11.761], [0.869, 2.036, 11.835], [-4.517, 6.063, 12.504], [-5.303, 11.604, 12.562], [-2.007, 9.249, 12.461], [-4.82, 8.83, 13.985], [-7.197, 5.504, 13.983], [-1.731, 6.569, 14.023], [1.349, 4.466, 14.079], [-4.072, 3.339, 14.144], [-0.998, 1.112, 14.17], [0.963, 7.146, 15.062], [-7.509, 8.244, 14.995], [-1.367, 3.875, 15.068], [-2.185, 9.375, 15.189], [-3.978, 10.653, 16.092], [-5.792, 7.015, 16.115], [-3.02, 5.062, 16.275], [2.619, 5.974, 16.324], [-0.581, 8.24, 16.415], [0.209, 2.772, 16.398], [-0.202, 5.507, 17.368], [-2.51, 2.241, 17.371], [-6.436, 9.876, 17.481], [-8.709, 6.668, 17.48], [-3.254, 7.705, 17.46], [-5.596, 4.384, 17.462], [-3.68, 10.439, 18.465], [-6.002, 7.16, 18.484], [-0.267, 8.023, 18.825], [-2.689, 4.82, 18.701], [2.269, 6.225, 18.731], [-0.089, 2.98, 18.807], [-5.27, 11.562, 19.752], [-7.595, 8.286, 19.769], [-2.073, 9.3, 19.724], [-4.412, 6.035, 19.741], [-4.841, 8.804, 20.758], [-7.164, 5.518, 20.755], [-1.802, 6.638, 20.893], [-4.109, 3.374, 20.89], [1.417, 4.382, 20.932], [-0.912, 1.09, 20.928], [0.965, 7.153, 21.678], [-1.342, 3.864, 21.682], [-4.981, 11.356, 22.166], [-7.292, 8.075, 22.182], [-2.373, 9.513, 22.122], [-4.704, 6.244, 22.133], [-0.588, 8.254, 23.08], [-2.906, 4.971, 23.079], [2.514, 6.055, 23.157], [0.194, 2.776, 23.156], [-0.192, 5.515, 24.164], [-2.514, 2.23, 24.156], [-6.456, 9.943, 24.356], [-8.777, 6.656, 24.334], [-3.25, 7.681, 24.26], [-5.574, 4.397, 24.244]]}, "structure_relaxed_in_r2scan": {"lattice_angstrom": [[4.639, 6.561, 0.0], [-9.278, 6.561, 0.0], [-2.961, 5.611, 40.733]], "species": ["Si", "Si", "Si", "Si", "Si", "Si", "Si", "Si", "Si", "Si", "Er", "Er", "Er", "Er", "Er", "Er", "Te", "Te", "Te", "Te", "Cd", "Te", "Cd", "Er", "Cd", "Cd", "Te", "Te", "Te", "Te", "Cd", "Cd", "Cd", "Te", "Te", "Te", "Cd", "Cd", "Cd", "Te", "Te", "Te", "Cd", "Cd", "Cd", "Te", "Te", "Te", "Cd", "Cd", "Cd", "Te", "Te", "Te", "Cd", "Cd", "Cd", "Te", "Te", "Te", "Cd", "Cd", "Cd", "Te", "Te", "Te", "Cd", "Cd", "Cd", "Cd", "Cd", "Te", "Cd", "Te", "Te", "Te", "Cd", "Cd", "Te", "Te", "Te", "Er", "Er", "Er", "Er", "Er", "Er", "Si", "Si", "Si", "Si", "Si", "Si", "Si", "Si", "Si", "Si", "Er", "Er", "Er", "Er", "Er", "Er", "Si", "Si", "Si", "Si", "Si", "Si", "Si", "Si", "Si", "Si", "Er", "Er", "Er", "Er", "Er", "Er", "Si", "Si", "Si", "Si", "Si", "Si", "Si", "Si", "Si", "Si", "Er", "Er", "Er", "Er", "Er", "Er"], "cartesian_positions_angstrom": [[1.58, 8.102, -15.885], [-0.727, 4.859, -15.824], [-4.442, 12.367, -15.43], [-6.74, 9.104, -15.428], [-3.955, 7.128, -15.264], [-1.646, 10.391, -15.263], [0.817, 3.767, -14.38], [3.109, 7.026, -14.391], [0.097, 9.131, -14.275], [-2.198, 5.911, -14.182], [-1.833, 3.144, -13.562], [0.523, 6.433, -13.462], [-8.102, 7.57, -13.37], [-5.788, 10.902, -13.324], [-4.854, 5.227, -13.102], [-2.536, 8.635, -13.104], [-5.385, 8.092, -12.11], [-3.16, 11.516, -11.739], [-0.279, 2.309, -11.156], [1.872, 5.281, -10.933], [-3.654, 3.205, -10.869], [-2.131, 8.129, -9.77], [-4.068, 5.901, -9.944], [4.204, 6.42, -9.61], [-6.943, 8.981, -9.762], [-0.137, 6.459, -8.808], [1.996, 8.232, -8.604], [-4.839, 5.168, -7.115], [-4.608, 11.459, -7.022], [-0.0, 4.683, -6.732], [-2.275, 9.728, -7.161], [-6.854, 9.546, -7.128], [-2.587, 3.625, -6.623], [-2.32, 8.201, -4.639], [-6.959, 8.201, -4.639], [-2.32, 1.64, -4.639], [-4.639, 6.561, -4.639], [-9.278, 6.561, -4.639], [0.0, 6.561, -4.639], [-4.639, 4.92, -2.32], [-4.639, 11.481, -2.32], [0.0, 4.92, -2.32], [-2.32, 9.841, -2.32], [-6.959, 9.841, -2.32], [-2.32, 3.28, -2.32], [-2.32, 8.201, 0.0], [-6.959, 8.201, 0.0], [-2.32, 1.64, 0.0], [-4.639, 6.561, 0.0], [-9.278, 6.561, 0.0], [0.0, 6.561, 0.0], [-4.639, 4.92, 2.32], [-4.639, 11.481, 2.32], [0.0, 4.92, 2.32], [-2.32, 9.841, 2.32], [-6.959, 9.841, 2.32], [-2.32, 3.28, 2.32], [-2.32, 8.201, 4.639], [-6.959, 8.201, 4.639], [-2.32, 1.64, 4.639], [-4.639, 6.561, 4.639], [-9.278, 6.561, 4.639], [0.0, 6.561, 4.639], [-4.646, 5.042, 7.103], [-4.622, 11.358, 6.868], [0.003, 4.936, 6.966], [-2.208, 9.81, 6.961], [-7.015, 9.809, 6.992], [-2.366, 3.377, 6.886], [0.035, 0.293, 8.693], [-0.022, 6.638, 9.252], [-2.314, 1.684, 9.146], [-4.502, 6.694, 9.511], [-2.263, 8.349, 9.33], [-6.931, 8.239, 9.406], [-0.326, 5.283, 11.701], [-2.113, 2.786, 11.846], [0.799, 2.092, 11.868], [-4.504, 6.069, 12.646], [-5.281, 11.567, 12.742], [-1.985, 9.243, 12.576], [-4.793, 8.813, 14.113], [-7.177, 5.472, 14.129], [-1.712, 6.598, 14.135], [1.331, 4.466, 14.162], [-4.079, 3.312, 14.24], [-1.001, 1.111, 14.229], [0.976, 7.14, 15.153], [-7.521, 8.244, 14.976], [-1.371, 3.878, 15.122], [-2.179, 9.364, 15.241], [-4.0, 10.656, 16.166], [-5.824, 7.034, 16.172], [-3.031, 5.074, 16.307], [2.646, 5.955, 16.375], [-0.566, 8.23, 16.512], [0.216, 2.768, 16.4], [-0.198, 5.495, 17.375], [-2.5, 2.241, 17.371], [-6.445, 9.865, 17.492], [-8.703, 6.676, 17.489], [-3.256, 7.707, 17.463], [-5.604, 4.388, 17.456], [-3.689, 10.442, 18.474], [-6.001, 7.161, 18.496], [-0.16, 7.944, 18.892], [-2.669, 4.802, 18.693], [2.218, 6.263, 18.741], [-0.105, 2.992, 18.798], [-5.289, 11.577, 19.697], [-7.606, 8.295, 19.728], [-2.042, 9.281, 19.662], [-4.402, 6.031, 19.698], [-4.842, 8.808, 20.699], [-7.166, 5.518, 20.693], [-1.822, 6.644, 20.848], [-4.119, 3.391, 20.84], [1.435, 4.373, 20.882], [-0.897, 1.079, 20.878], [0.976, 7.145, 21.554], [-1.336, 3.862, 21.566], [-5.019, 11.385, 22.081], [-7.312, 8.093, 22.103], [-2.344, 9.496, 22.03], [-4.686, 6.232, 22.063], [-0.567, 8.242, 22.966], [-2.889, 4.96, 22.972], [2.496, 6.068, 23.065], [0.178, 2.789, 23.064], [-0.197, 5.513, 24.039], [-2.509, 2.231, 24.038], [-6.475, 9.955, 24.257], [-8.794, 6.669, 24.224], [-3.216, 7.663, 24.146], [-5.542, 4.368, 24.134]]}}, {"contact_face": "(10-11)", "contact_strains_percent": [0.5, -0.5], "area_angstrom2": 91.3, "formula": "Cd35Er27Si35Te38", "electron_barrier_eV": 0.16, "hole_barrier_eV": 1.08, "interface_energy_J_per_m2": 0.23, "rough_electron_barriers_at_the_semiconductors_upper_and_lower_faces_from_the_field_in_its_middle_eV": [0.29, 0.04], "k_mesh": [4, 2, 1], "largest_force_eV_per_angstrom": 0.09, "relaxation_settled": true, "thickest_mixed_layer_angstrom": 1.5, "contact_atoms": 62, "contact_atoms_over_3.6_angstrom_from_the_semiconductors": 42, "structure_from_the_learned_potential": {"lattice_angstrom": [[0.0, 6.561, 0.0], [-13.917, 0.0, 0.0], [0.485, -2.725, 42.14]], "species": ["Si", "Si", "Si", "Si", "Er", "Er", "Si", "Si", "Si", "Si", "Er", "Er", "Si", "Er", "Er", "Te", "Te", "Er", "Cd", "Te", "Te", "Cd", "Cd", "Cd", "Te", "Te", "Te", "Cd", "Te", "Cd", "Cd", "Te", "Te", "Te", "Cd", "Cd", "Cd", "Te", "Te", "Te", "Cd", "Cd", "Cd", "Te", "Te", "Te", "Cd", "Cd", "Cd", "Te", "Te", "Te", "Cd", "Cd", "Cd", "Te", "Te", "Te", "Cd", "Cd", "Cd", "Te", "Te", "Te", "Cd", "Cd", "Cd", "Te", "Te", "Te", "Cd", "Cd", "Cd", "Cd", "Te", "Cd", "Te", "Cd", "Te", "Cd", "Te", "Cd", "Te", "Te", "Er", "Te", "Cd", "Te", "Er", "Te", "Cd", "Er", "Er", "Si", "Si", "Er", "Er", "Si", "Si", "Si", "Si", "Er", "Er", "Si", "Si", "Si", "Si", "Er", "Er", "Si", "Si", "Er", "Er", "Si", "Si", "Si", "Si", "Er", "Er", "Si", "Si", "Si", "Si", "Er", "Er", "Si", "Si", "Er", "Er", "Si", "Si", "Si", "Si", "Er", "Er"], "cartesian_positions_angstrom": [[-2.5, 0.816, -17.354], [-9.58, 4.128, -17.256], [-9.353, 1.787, -17.243], [-2.448, 5.079, -17.213], [-12.145, 2.848, -16.791], [-5.144, 6.151, -16.586], [-7.86, 5.246, -16.13], [-0.708, 4.09, -16.039], [-0.834, 1.714, -15.968], [-7.582, 1.044, -15.849], [-3.57, 2.899, -15.707], [-10.547, 6.285, -15.49], [-6.401, 3.79, -15.015], [-9.157, 3.044, -14.508], [-1.844, 6.108, -14.278], [-12.039, 1.9, -13.942], [-4.533, 0.937, -13.663], [-7.374, 6.148, -13.321], [-4.463, 4.509, -13.282], [-10.11, 5.145, -12.571], [-0.072, 5.218, -12.022], [-10.11, 1.451, -11.845], [-7.508, 2.536, -11.677], [-2.291, 3.523, -11.888], [-5.993, 4.874, -10.972], [-2.393, 1.768, -9.563], [-11.638, 1.633, -9.428], [-0.113, 6.55, -9.553], [-7.042, 1.597, -8.978], [-4.64, 0.1, -9.129], [-9.418, 0.248, -8.517], [-0.045, 5.008, -7.11], [-9.334, 4.714, -6.783], [-4.49, 4.928, -6.922], [-11.764, 3.244, -6.994], [-6.82, 3.4, -6.841], [-2.228, 3.178, -7.041], [-11.598, 1.64, -4.639], [-6.959, 1.64, -4.639], [-2.32, 1.64, -4.639], [-9.278, 0.0, -4.639], [-4.639, 0.0, -4.639], [0.0, 0.0, -4.639], [-9.278, 4.92, -2.32], [-4.639, 4.92, -2.32], [0.0, 4.92, -2.32], [-6.959, 3.28, -2.32], [-2.32, 3.28, -2.32], [-11.598, 3.28, -2.32], [-6.959, 1.64, 0.0], [-2.32, 1.64, 0.0], [-11.598, 1.64, 0.0], [-4.639, 0.0, 0.0], [0.0, 0.0, 0.0], [-9.278, 0.0, 0.0], [-4.639, 4.92, 2.32], [0.0, 4.92, 2.32], [-9.278, 4.92, 2.32], [-2.32, 3.28, 2.32], [-11.598, 3.28, 2.32], [-6.959, 3.28, 2.32], [-2.32, 1.64, 4.639], [-11.598, 1.64, 4.639], [-6.959, 1.64, 4.639], [0.0, 0.0, 4.639], [-9.278, 0.0, 4.639], [-4.639, 0.0, 4.639], [-0.035, 4.937, 6.985], [-9.31, 4.915, 6.944], [-4.551, 4.904, 6.977], [-11.652, 3.301, 6.922], [-6.935, 3.394, 6.847], [-2.264, 3.134, 7.055], [-4.372, 0.183, 9.111], [-6.912, 1.556, 9.042], [-0.219, 0.021, 9.284], [-11.666, 1.551, 9.196], [-9.315, 6.565, 9.228], [-2.26, 1.903, 9.58], [-6.42, 3.427, 10.99], [-9.128, 4.6, 11.366], [-11.691, 3.294, 11.349], [-0.011, 4.962, 11.719], [-4.905, 5.678, 11.773], [-7.596, 0.095, 12.952], [-10.55, 1.244, 13.376], [-2.429, 4.625, 13.492], [-5.985, 2.467, 13.618], [-13.24, 0.016, 14.221], [-1.935, 1.447, 14.334], [-8.449, 3.707, 14.496], [-4.53, 0.087, 15.1], [-11.478, 3.436, 15.416], [-7.278, 5.955, 15.743], [-0.311, 4.371, 15.832], [-9.985, 0.142, 16.313], [-3.063, 3.44, 16.327], [-5.916, 2.212, 16.773], [-5.697, 4.585, 16.832], [-12.776, 1.43, 16.862], [-12.666, 5.663, 16.918], [-1.441, 0.222, 17.418], [-8.378, 3.602, 17.596], [-4.164, 1.276, 18.018], [-11.04, 4.539, 18.127], [-10.875, 2.167, 18.204], [-3.916, 5.477, 18.202], [-6.804, 0.145, 18.671], [-13.766, 3.454, 18.653], [-9.587, 6.107, 19.199], [-2.63, 2.732, 19.138], [-5.428, 3.432, 19.713], [-12.379, 0.165, 19.71], [-8.347, 2.183, 20.144], [-1.429, 5.448, 20.068], [-8.086, 4.573, 20.348], [-1.128, 1.259, 20.29], [-10.808, 3.575, 20.893], [-3.848, 0.299, 20.867], [-6.554, 1.307, 21.472], [-13.549, 4.578, 21.436], [-6.3, 5.477, 21.672], [-13.289, 2.202, 21.635], [-9.206, 0.132, 22.083], [-2.27, 3.425, 22.028], [-11.992, 5.985, 22.574], [-5.051, 2.832, 22.631], [-7.842, 3.444, 23.14], [-0.851, 0.17, 23.151], [-10.874, 2.088, 23.405], [-3.863, 5.425, 23.51], [-10.559, 4.45, 23.779], [-3.566, 1.245, 23.662], [-13.246, 3.518, 24.235], [-6.267, 0.314, 24.296]]}, "structure_relaxed_in_r2scan": {"lattice_angstrom": [[0.0, 6.561, 0.0], [-13.917, 0.0, 0.0], [0.544, -2.727, 41.953]], "species": ["Si", "Si", "Si", "Si", "Er", "Er", "Si", "Si", "Si", "Si", "Er", "Er", "Si", "Er", "Er", "Te", "Te", "Er", "Cd", "Te", "Te", "Cd", "Cd", "Cd", "Te", "Te", "Te", "Cd", "Te", "Cd", "Cd", "Te", "Te", "Te", "Cd", "Cd", "Cd", "Te", "Te", "Te", "Cd", "Cd", "Cd", "Te", "Te", "Te", "Cd", "Cd", "Cd", "Te", "Te", "Te", "Cd", "Cd", "Cd", "Te", "Te", "Te", "Cd", "Cd", "Cd", "Te", "Te", "Te", "Cd", "Cd", "Cd", "Te", "Te", "Te", "Cd", "Cd", "Cd", "Cd", "Te", "Cd", "Te", "Cd", "Te", "Cd", "Te", "Cd", "Te", "Te", "Er", "Te", "Cd", "Te", "Er", "Te", "Cd", "Er", "Er", "Si", "Si", "Er", "Er", "Si", "Si", "Si", "Si", "Er", "Er", "Si", "Si", "Si", "Si", "Er", "Er", "Si", "Si", "Er", "Er", "Si", "Si", "Si", "Si", "Er", "Er", "Si", "Si", "Si", "Si", "Er", "Er", "Si", "Si", "Er", "Er", "Si", "Si", "Si", "Si", "Er", "Er"], "cartesian_positions_angstrom": [[-2.526, 0.82, -17.274], [-9.622, 4.129, -17.22], [-9.402, 1.805, -17.205], [-2.474, 5.084, -17.13], [-12.152, 2.831, -16.719], [-5.162, 6.159, -16.525], [-7.851, 5.172, -16.062], [-0.732, 4.072, -15.98], [-0.851, 1.707, -15.89], [-7.688, 0.948, -15.863], [-3.546, 2.904, -15.659], [-10.507, 6.272, -15.507], [-6.384, 3.754, -14.939], [-9.165, 3.047, -14.554], [-1.886, 6.101, -14.346], [-12.005, 1.827, -13.92], [-4.536, 0.947, -13.611], [-7.364, 6.115, -13.35], [-4.442, 4.538, -13.285], [-10.07, 5.129, -12.549], [-0.092, 5.217, -12.044], [-10.017, 1.439, -11.91], [-7.449, 2.605, -11.866], [-2.303, 3.543, -11.889], [-5.985, 4.898, -10.959], [-2.393, 1.771, -9.539], [-11.634, 1.644, -9.448], [-0.102, 6.54, -9.591], [-7.055, 1.629, -9.035], [-4.664, 0.131, -9.133], [-9.407, 0.251, -8.573], [-0.034, 5.008, -7.097], [-9.34, 4.736, -6.797], [-4.512, 4.932, -6.912], [-11.756, 3.224, -7.037], [-6.84, 3.385, -6.888], [-2.237, 3.198, -7.054], [-11.598, 1.64, -4.639], [-6.959, 1.64, -4.639], [-2.32, 1.64, -4.639], [-9.278, 0.0, -4.639], [-4.639, 0.0, -4.639], [0.0, 0.0, -4.639], [-9.278, 4.92, -2.32], [-4.639, 4.92, -2.32], [0.0, 4.92, -2.32], [-6.959, 3.28, -2.32], [-2.32, 3.28, -2.32], [-11.598, 3.28, -2.32], [-6.959, 1.64, 0.0], [-2.32, 1.64, 0.0], [-11.598, 1.64, 0.0], [-4.639, 0.0, 0.0], [0.0, 0.0, 0.0], [-9.278, 0.0, 0.0], [-4.639, 4.92, 2.32], [0.0, 4.92, 2.32], [-9.278, 4.92, 2.32], [-2.32, 3.28, 2.32], [-11.598, 3.28, 2.32], [-6.959, 3.28, 2.32], [-2.32, 1.64, 4.639], [-11.598, 1.64, 4.639], [-6.959, 1.64, 4.639], [0.0, 0.0, 4.639], [-9.278, 0.0, 4.639], [-4.639, 0.0, 4.639], [-0.029, 4.938, 6.985], [-9.316, 4.927, 6.935], [-4.55, 4.915, 6.968], [-11.649, 3.29, 6.956], [-6.94, 3.413, 6.853], [-2.266, 3.146, 7.063], [-4.413, 0.166, 9.162], [-6.909, 1.581, 9.0], [-0.196, -0.004, 9.344], [-11.661, 1.549, 9.213], [-9.286, 6.577, 9.258], [-2.263, 1.869, 9.545], [-6.433, 3.394, 11.031], [-9.12, 4.62, 11.367], [-11.673, 3.301, 11.396], [-0.005, 4.959, 11.769], [-4.95, 5.658, 11.791], [-7.608, 0.032, 13.075], [-10.61, 1.22, 13.43], [-2.472, 4.736, 13.641], [-6.041, 2.394, 13.65], [-13.272, -0.002, 14.281], [-1.967, 1.437, 14.384], [-8.485, 3.639, 14.598], [-4.569, 0.126, 15.261], [-11.52, 3.41, 15.491], [-7.297, 5.916, 15.807], [-0.398, 4.404, 15.858], [-10.036, 0.114, 16.367], [-3.117, 3.435, 16.368], [-5.945, 2.24, 16.895], [-5.689, 4.563, 16.862], [-12.76, 1.412, 16.916], [-12.697, 5.642, 16.909], [-1.439, 0.247, 17.46], [-8.407, 3.63, 17.653], [-4.16, 1.29, 18.018], [-11.049, 4.536, 18.126], [-10.852, 2.146, 18.229], [-3.936, 5.502, 18.214], [-6.788, 0.133, 18.702], [-13.762, 3.466, 18.644], [-9.575, 6.08, 19.204], [-2.622, 2.741, 19.137], [-5.426, 3.421, 19.702], [-12.392, 0.14, 19.672], [-8.308, 2.205, 20.171], [-1.413, 5.46, 20.058], [-8.062, 4.587, 20.346], [-1.116, 1.277, 20.267], [-10.787, 3.583, 20.84], [-3.83, 0.319, 20.851], [-6.526, 1.305, 21.454], [-13.534, 4.577, 21.383], [-6.276, 5.471, 21.628], [-13.27, 2.193, 21.583], [-9.192, 0.135, 22.03], [-2.236, 3.422, 21.986], [-11.994, 6.022, 22.496], [-5.018, 2.849, 22.564], [-7.808, 3.446, 23.095], [-0.843, 0.183, 23.084], [-10.897, 2.072, 23.286], [-3.851, 5.418, 23.426], [-10.556, 4.45, 23.663], [-3.563, 1.242, 23.596], [-13.233, 3.521, 24.139], [-6.24, 0.288, 24.224]]}}, {"contact_face": "(10-11)", "contact_strains_percent": [0.5, -0.5], "area_angstrom2": 91.3, "formula": "Cd37Er24Si31Te40", "electron_barrier_eV": -0.2, "hole_barrier_eV": 1.44, "interface_energy_J_per_m2": 0.26, "k_mesh": [4, 2, 1], "largest_force_eV_per_angstrom": 0.052, "relaxation_settled": true, "thickest_mixed_layer_angstrom": 0.5, "contact_atoms": 55, "contact_atoms_over_3.6_angstrom_from_the_semiconductors": 34, "structure_from_the_learned_potential": {"lattice_angstrom": [[0.0, 6.561, 0.0], [-13.917, 0.0, 0.0], [-4.263, -2.963, 42.339]], "species": ["Si", "Si", "Si", "Si", "Er", "Er", "Si", "Si", "Si", "Si", "Er", "Er", "Si", "Si", "Er", "Er", "Te", "Te", "Cd", "Er", "Cd", "Cd", "Te", "Te", "Te", "Te", "Te", "Cd", "Cd", "Cd", "Cd", "Te", "Cd", "Te", "Cd", "Te", "Te", "Te", "Te", "Cd", "Cd", "Cd", "Te", "Te", "Te", "Cd", "Cd", "Cd", "Te", "Te", "Te", "Cd", "Cd", "Cd", "Te", "Te", "Te", "Cd", "Cd", "Cd", "Te", "Te", "Te", "Cd", "Cd", "Cd", "Te", "Te", "Te", "Cd", "Cd", "Cd", "Te", "Te", "Te", "Cd", "Cd", "Cd", "Cd", "Te", "Cd", "Cd", "Te", "Te", "Cd", "Te", "Te", "Cd", "Te", "Cd", "Te", "Er", "Te", "Cd", "Te", "Er", "Er", "Si", "Er", "Er", "Si", "Si", "Si", "Si", "Er", "Er", "Si", "Si", "Si", "Si", "Er", "Er", "Si", "Si", "Er", "Er", "Si", "Si", "Si", "Si", "Er", "Er", "Si", "Si", "Si", "Si", "Er", "Er", "Si", "Si", "Er", "Er"], "cartesian_positions_angstrom": [[-9.556, 4.583, -19.139], [-2.682, 1.316, -19.062], [-2.806, 5.523, -19.018], [-9.76, 2.224, -19.004], [-0.123, 6.565, -18.486], [-7.088, 3.291, -18.31], [-11.468, 5.275, -17.87], [-4.412, 4.4, -17.764], [-11.371, 1.055, -17.786], [-4.549, 2.072, -17.697], [-8.703, 6.536, -17.224], [-1.727, 3.34, -17.21], [-13.013, 2.435, -17.097], [-5.957, 5.728, -16.665], [-3.211, 0.072, -16.227], [-10.316, 3.224, -16.153], [-0.501, 5.617, -15.526], [-7.619, 2.078, -15.273], [-11.52, 6.141, -15.154], [-5.024, 3.564, -15.021], [-13.619, 2.9, -14.583], [-8.823, 5.41, -14.257], [-2.479, 2.165, -14.155], [-11.281, 1.907, -13.506], [-4.66, 5.021, -12.105], [-13.859, 5.138, -11.748], [-9.217, 5.034, -11.452], [-2.234, 3.556, -11.48], [-11.657, 3.529, -11.143], [-6.846, 3.658, -11.025], [-4.557, 6.522, -9.487], [-2.326, 1.67, -9.388], [-0.019, 6.52, -9.31], [-6.864, 1.603, -9.203], [-9.3, 0.162, -9.16], [-11.654, 1.663, -9.083], [-0.068, 4.935, -6.966], [-9.247, 4.924, -6.964], [-4.604, 4.975, -7.08], [-11.628, 3.387, -6.833], [-6.895, 3.324, -6.884], [-2.352, 3.229, -6.972], [-11.598, 1.64, -4.639], [-6.959, 1.64, -4.639], [-2.32, 1.64, -4.639], [-9.278, 0.0, -4.639], [-4.639, 0.0, -4.639], [0.0, 0.0, -4.639], [-9.278, 4.92, -2.32], [-4.639, 4.92, -2.32], [0.0, 4.92, -2.32], [-6.959, 3.28, -2.32], [-2.32, 3.28, -2.32], [-11.598, 3.28, -2.32], [-6.959, 1.64, 0.0], [-2.32, 1.64, 0.0], [-11.598, 1.64, 0.0], [-4.639, 0.0, 0.0], [0.0, 0.0, 0.0], [-9.278, 0.0, 0.0], [-4.639, 4.92, 2.32], [0.0, 4.92, 2.32], [-9.278, 4.92, 2.32], [-2.32, 3.28, 2.32], [-11.598, 3.28, 2.32], [-6.959, 3.28, 2.32], [-2.32, 1.64, 4.639], [-11.598, 1.64, 4.639], [-6.959, 1.64, 4.639], [0.0, 0.0, 4.639], [-9.278, 0.0, 4.639], [-4.639, 0.0, 4.639], [-0.03, 4.845, 6.947], [-9.296, 4.907, 6.944], [-4.57, 4.926, 6.956], [-11.576, 3.251, 6.99], [-6.921, 3.371, 6.843], [-2.361, 3.139, 7.06], [-0.151, 0.326, 8.807], [-6.895, 1.548, 9.007], [-4.418, 0.084, 9.182], [-9.321, 0.098, 9.144], [-11.652, 1.658, 9.417], [-2.296, 1.851, 9.606], [-7.084, 3.413, 11.042], [-9.351, 4.946, 11.445], [-4.617, 4.851, 11.489], [-11.384, 3.023, 11.908], [-13.53, 4.654, 12.872], [-2.366, 3.908, 12.901], [-6.842, 1.414, 13.08], [-4.311, 0.165, 13.867], [-1.594, 1.334, 14.082], [-9.221, 4.854, 14.327], [-10.172, 1.665, 14.364], [-12.816, 0.293, 14.896], [-6.117, 3.67, 14.956], [-3.364, 4.517, 15.494], [-0.58, 3.672, 15.909], [-7.607, 0.409, 15.908], [-4.722, 1.592, 16.432], [-11.72, 4.78, 16.51], [-4.996, 5.802, 16.555], [-12.015, 2.421, 16.676], [-2.236, 0.242, 17.066], [-9.238, 3.482, 17.162], [-13.462, 5.895, 17.66], [-6.522, 2.539, 17.644], [-6.8, 4.922, 17.89], [-13.93, 1.765, 18.067], [-10.855, 0.393, 18.447], [-3.836, 3.675, 18.29], [-8.044, 1.013, 18.777], [-1.006, 4.345, 18.782], [-12.156, 3.694, 19.402], [-5.224, 0.408, 19.311], [-9.244, 4.916, 19.771], [-2.277, 1.622, 19.708], [-9.5, 2.53, 19.998], [-2.553, 5.801, 19.881], [-6.802, 3.528, 20.519], [-13.747, 0.208, 20.538], [-11.024, 5.794, 21.176], [-4.087, 2.533, 21.046], [-11.283, 1.611, 21.337], [-4.322, 4.909, 21.231], [-8.381, 0.377, 21.722], [-1.408, 3.644, 21.661], [-5.581, 1.053, 22.236], [-12.541, 4.277, 22.302], [-9.763, 3.639, 22.804], [-2.773, 0.383, 22.615]]}, "structure_relaxed_in_r2scan": {"lattice_angstrom": [[0.0, 6.561, 0.0], [-13.917, 0.0, 0.0], [-4.382, -2.955, 42.162]], "species": ["Si", "Si", "Si", "Si", "Er", "Er", "Si", "Si", "Si", "Si", "Er", "Er", "Si", "Si", "Er", "Er", "Te", "Te", "Cd", "Er", "Cd", "Cd", "Te", "Te", "Te", "Te", "Te", "Cd", "Cd", "Cd", "Cd", "Te", "Cd", "Te", "Cd", "Te", "Te", "Te", "Te", "Cd", "Cd", "Cd", "Te", "Te", "Te", "Cd", "Cd", "Cd", "Te", "Te", "Te", "Cd", "Cd", "Cd", "Te", "Te", "Te", "Cd", "Cd", "Cd", "Te", "Te", "Te", "Cd", "Cd", "Cd", "Te", "Te", "Te", "Cd", "Cd", "Cd", "Te", "Te", "Te", "Cd", "Cd", "Cd", "Cd", "Te", "Cd", "Cd", "Te", "Te", "Cd", "Te", "Te", "Cd", "Te", "Cd", "Te", "Er", "Te", "Cd", "Te", "Er", "Er", "Si", "Er", "Er", "Si", "Si", "Si", "Si", "Er", "Er", "Si", "Si", "Si", "Si", "Er", "Er", "Si", "Si", "Er", "Er", "Si", "Si", "Si", "Si", "Er", "Er", "Si", "Si", "Si", "Si", "Er", "Er", "Si", "Si", "Er", "Er"], "cartesian_positions_angstrom": [[-9.542, 4.573, -19.054], [-2.65, 1.292, -18.987], [-2.777, 5.51, -18.935], [-9.733, 2.205, -18.967], [-0.099, 6.501, -18.46], [-7.065, 3.249, -18.285], [-11.473, 5.257, -17.845], [-4.425, 4.412, -17.71], [-11.365, 1.036, -17.741], [-4.524, 2.079, -17.683], [-8.699, 6.589, -17.254], [-1.777, 3.335, -17.199], [-13.091, 2.367, -17.154], [-6.034, 5.664, -16.616], [-3.243, 0.045, -16.251], [-10.328, 3.206, -16.23], [-0.525, 5.581, -15.528], [-7.652, 2.11, -15.24], [-11.411, 6.133, -15.208], [-5.028, 3.533, -15.067], [-13.678, 2.812, -14.668], [-8.641, 5.329, -14.422], [-2.536, 2.122, -14.14], [-11.333, 1.926, -13.53], [-4.691, 4.997, -12.04], [-13.905, 5.165, -11.691], [-9.246, 5.08, -11.546], [-2.252, 3.526, -11.53], [-11.677, 3.561, -11.2], [-6.928, 3.668, -11.039], [-4.574, 6.513, -9.521], [-2.342, 1.678, -9.368], [-0.034, 6.543, -9.282], [-6.886, 1.609, -9.21], [-9.307, 0.132, -9.218], [-11.647, 1.675, -9.119], [-0.056, 4.926, -6.941], [-9.249, 4.939, -6.961], [-4.619, 4.987, -7.064], [-11.612, 3.369, -6.872], [-6.905, 3.321, -6.912], [-2.365, 3.247, -6.984], [-11.598, 1.64, -4.639], [-6.959, 1.64, -4.639], [-2.32, 1.64, -4.639], [-9.278, 0.0, -4.639], [-4.639, 0.0, -4.639], [0.0, 0.0, -4.639], [-9.278, 4.92, -2.32], [-4.639, 4.92, -2.32], [0.0, 4.92, -2.32], [-6.959, 3.28, -2.32], [-2.32, 3.28, -2.32], [-11.598, 3.28, -2.32], [-6.959, 1.64, 0.0], [-2.32, 1.64, 0.0], [-11.598, 1.64, 0.0], [-4.639, 0.0, 0.0], [0.0, 0.0, 0.0], [-9.278, 0.0, 0.0], [-4.639, 4.92, 2.32], [0.0, 4.92, 2.32], [-9.278, 4.92, 2.32], [-2.32, 3.28, 2.32], [-11.598, 3.28, 2.32], [-6.959, 3.28, 2.32], [-2.32, 1.64, 4.639], [-11.598, 1.64, 4.639], [-6.959, 1.64, 4.639], [0.0, 0.0, 4.639], [-9.278, 0.0, 4.639], [-4.639, 0.0, 4.639], [-0.015, 4.856, 6.946], [-9.295, 4.918, 6.946], [-4.579, 4.926, 6.95], [-11.572, 3.241, 7.03], [-6.929, 3.358, 6.884], [-2.357, 3.151, 7.067], [-0.112, 0.3, 8.866], [-6.899, 1.55, 9.042], [-4.437, 0.072, 9.225], [-9.326, 0.077, 9.206], [-11.643, 1.675, 9.449], [-2.284, 1.827, 9.557], [-7.013, 3.413, 11.124], [-9.305, 4.927, 11.481], [-4.562, 4.883, 11.53], [-11.349, 3.018, 12.027], [-13.501, 4.728, 12.872], [-2.343, 3.976, 13.062], [-6.795, 1.448, 13.156], [-4.3, 0.15, 13.948], [-1.595, 1.338, 14.076], [-9.201, 4.857, 14.404], [-10.162, 1.552, 14.36], [-12.845, 0.321, 14.978], [-6.096, 3.652, 15.063], [-3.322, 4.528, 15.541], [-0.516, 3.699, 15.918], [-7.539, 0.418, 15.956], [-4.723, 1.581, 16.479], [-11.669, 4.788, 16.478], [-4.992, 5.797, 16.558], [-12.0, 2.452, 16.657], [-2.231, 0.241, 17.071], [-9.212, 3.446, 17.203], [-13.476, 5.88, 17.634], [-6.52, 2.534, 17.669], [-6.794, 4.915, 17.892], [-13.892, 1.768, 18.022], [-10.875, 0.405, 18.427], [-3.869, 3.687, 18.276], [-8.076, 1.03, 18.769], [-1.028, 4.338, 18.757], [-12.172, 3.702, 19.332], [-5.237, 0.399, 19.268], [-9.261, 4.916, 19.732], [-2.292, 1.625, 19.643], [-9.546, 2.526, 19.96], [-2.572, 5.804, 19.809], [-6.833, 3.498, 20.472], [-13.782, 0.202, 20.456], [-11.06, 5.788, 21.073], [-4.105, 2.493, 20.96], [-11.326, 1.59, 21.25], [-4.311, 4.854, 21.117], [-8.458, 0.384, 21.661], [-1.455, 3.658, 21.563], [-5.651, 1.114, 22.129], [-12.585, 4.302, 22.18], [-9.835, 3.632, 22.706], [-2.831, 0.368, 22.493]]}}], "notes_on_the_results": {"notes": ["in cell 1 the two interfaces together are rich in the semiconductor's anions, as the search could choose among a face's endings and add atoms; a real contact with fewer to draw on could have another barrier", "at electron barriers under 0.12 eV the Fermi level is inside r²SCAN's own conduction band, whose electrons may hold the barrier up", "in 2 of its 3 cells the two crystals have mixed, so the interface isn't abrupt: the barrier there is that of the mixed layer found, and not of the contact's own crystal and face, and the interface energy includes the heat of that reaction, as far as this thin cell and short search let it go", "the search could add or remove atoms at the chemical potentials given, as if from a reservoir, and the interface energy includes what that gained; had the two crystals been their only source, with pure elements left over, the same cells would give 0.78 J/m², or less if those elements reacted in turn", "the calculated gap is 0.2 to 0.4 eV narrower than the measured one"]}, "run_times": ["structure search with the learned potential PET-MAD, 3 runs (132 to 135 atoms): 593 to 965 s each on 16 vCPUs (AMD EPYC).", "r²SCAN relaxation in our DFT code, 3 runs (132 to 135 atoms): 183 to 515 s each on 16 vCPUs (AMD EPYC, Intel Xeon).", "r²SCAN single point in our DFT code (135 atoms): 939 s on 16 vCPUs (AMD EPYC).", "r²SCAN single point in our DFT code, 2 runs (132 to 135 atoms): 161 to 178 s each on 16 vCPUs (AMD EPYC)."]}